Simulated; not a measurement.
{"film": "amorphous In–Ga–Zn oxide (In:Ga:Zn = 1:1:2)", "defect": "one H in an oxygen vacancy", "method": "Plane-wave PAW DFT in VASP 6.6.1, with the potentials In_d, Ga_d_GW, Zn, O and H, at 450 eV, in a periodic amorphous cell of about 72 metal atoms, made self-consistent at the one k-point (¼, ¼, ¼). Each run begins with a rough one in PBEsol, which in a charged cell gives a BRMIX warning, as it starts from neutral atoms. Every run is a single point at a structure that r²SCAN relaxed in our DFT code, in a cell that a learned potential had quenched. A defect's structure is a minimum from a search about one site. It needn't be the lowest there, nor its charge the stable one. The cell has one defect for about 100 O, and a uniform background cancels any charge. Its O are matched to the perfect film's by the least movement, which also names any vacant site, and a distance from the defect is from the nearest of that site and its H. r²SCAN and LAK are meta-GGAs, and HSE06 is a screened hybrid. A quadrupole coupling, as NMR sees it, is C_Q = eQV_zz/h, where V_zz is the largest principal value in size of the electric field gradient at the nucleus, with the atoms at rest and no spin. η is that tensor's asymmetry, from 0 to 1, and near 1 the sign of C_Q means little. Q is 2.85783 for ²H, −25.58 for ¹⁷O, 772 for ¹¹⁵In, 107 for ⁷¹Ga and 122 for ⁶⁷Zn, in mb (Pyykkö, Mol. Phys. 116, 1328, 2018), the last good to 8%. The cores are frozen, so their polarisation is left out. The atoms described are any H, any hydroxyl's O, the nearest metal to any H on metal and, where electrons are trapped, the nearby metal or pair of metals whose spheres gain most s electrons in r²SCAN. Beside an H, those must also match the metals that hold the electrons in our DFT code. If that leaves no O or no metal, the most changed one is added, which is that within 4 Å whose 1s level the defect moves most, up or down. In, Ga and Zn count as bonded to O within 2.65, 2.35 and 2.5 Å, and to H within 2.45, 2.2 and 2.25, and H to O within 1.3.", "film's_making": "The film is modelled by 8 cubic, periodic and stoichiometric cells of 162 atoms, with no surface and no hydrogen of their own. A learned potential cooled each from a melt, at 30 K/ps from 1,900 to 700 K, at no pressure. Most compositions were cooled more slowly, but those like this one then tend to crystallise. r²SCAN relaxed the cells to zero pressure, though a cube keeps a shear stress of about 1 GPa, and aged them: it put a vacancy (neutral, and +2) or a proton at each O, or a hydride beside each metal atom, relaxed, undid that and relaxed again, and kept any form that was over 0.04 eV lower with no O–O or metal–metal bond. A wider search can still find lower ones. A sputtered or ALD film isn't made so, and its structure may differ.", "known_errors": "Against PySCF's r²SCAN with all electrons in 11 small molecules, the gradients at In, Ga and Zn were on average 10 to 12% too small with the usual potentials, and 2 to 4% with semicore ones, which free the next s and p shells. With either they were about 4% too small at O, and 3% too large at H. In four cells of amorphous InGaZnO₄, semicore potentials raised In's by 10%, Ga's by 9% and Zn's by 4%. No value here is corrected for that. In five defects' cells with the usual potentials, a cutoff of 600 eV or four k-points moved an element's in r²SCAN by under 1% on average. No larger cell was tried, and no second code has repeated a film.", "lab_check": "Against seven measured couplings of Zn, Ga and O in crystalline oxides and hydroxides, r²SCAN's median miss was 20%, which misses our bar of 15%, LAK's 20% and HSE06's 18%. r²SCAN's were 20 to 26% too small at three Ga, 43% at the one Zn, and up to 17% too large at three O. With semicore potentials, which we tried afterwards, its median miss was 18%. We found none at In or H, or in a film.", "series": "Quadrupole couplings: single H atoms in oxygen vacancies in amorphous In–Ga–Zn oxide (In:Ga:Zn = 1:1:2)", "cell": {"name": "cell 5, site 159, from a later search", "atoms_with_no_defect": "In18 Ga18 Zn36 O90", "side_Å": 12.83, "film's_density_g/cm³": 5.67}, "charge": "−1", "hydrogen_is": "H on metal", "metals_about_the_vacant_site_in_the_perfect_film": "Ga2Zn", "atoms_within_4_Å_of_the_defect_or_described_below,_by_their_numbers_in_this_cell,_xyz_in_Å": "the vacant site: 0.29 -0.17 1.54; H 161: 0.00 0.00 0.00; Ga 27: 1.43 -0.08 2.57; Zn 63: 0.15 -1.65 0.08; Ga 21: -0.93 0.54 2.56; Zn 39: -1.35 0.17 -1.15; Zn 45: 1.12 2.04 -0.97; O 98: -1.65 -1.77 -0.77; O 87: -0.11 1.21 -2.29; O 119: -1.83 -1.01 2.97; O 109: 2.42 -1.70 2.17; O 147: 0.47 2.63 0.76; O 76: 1.64 -1.87 -1.26; O 134: 2.66 0.83 -0.61; O 136: -2.09 1.51 1.43; O 110: 2.96 1.06 2.47; O 137: 0.13 -3.29 1.22; O 122: 1.46 0.01 4.50; Ga 33: 2.79 -0.53 -1.84; O 158: -0.94 1.64 4.15; Ga 29: 1.49 -3.26 2.54; O 97: -3.16 0.80 -1.21; Zn 68: -1.34 3.31 1.03; Ga 26: 3.79 1.11 0.84; Zn 52: 0.44 -0.38 -3.76; Ga 34: -3.64 0.97 0.56; O 95: 0.64 -3.11 4.18", "about_this_form": ["Its H is bonded as at charge +1, and metals nearby trap the two further electrons. Except in Ga-rich films with no In, such forms nearly always lie over their site's form at +1 in HSE06, even with the Fermi level at the conduction edge."], "nuclei": [{"nucleus": "²H of atom 161", "is": "an H on metal", "neighbours_(and_how_many_O_each_metal_has)": "Zn at 1.66 Å (3 O), Zn at 1.78 Å (3 O); nearest O at 2.54 and 2.60 Å", "C_Q_MHz": {"r²SCAN": 0.037, "LAK": 0.038, "HSE06": 0.039}, "η": {"r²SCAN": 0.91, "LAK": 0.91, "HSE06": 0.92}}, {"nucleus": "¹⁷O of atom 98", "is": "the most changed O within 4 Å", "neighbours_(and_how_many_O_each_metal_has)": "Zn at 1.96 Å (5 O), Zn at 1.99 Å (3 O), Zn at 2.00 Å (3 O), Zn at 2.00 Å (4 O)", "from_the_defect_Å": 2.54, "in_the_perfect_film": "Zn at 1.93 Å (3 O), Zn at 1.95 Å (4 O), Zn at 2.05 Å (5 O), Zn at 2.08 Å (4 O)", "moved_from_there_Å": 0.3, "in_the_perfect_film_in_r²SCAN": {"C_Q_MHz": 1.69, "η": 0.22}, "C_Q_MHz": {"r²SCAN": -1.13, "LAK": -1.07, "HSE06": -1.21}, "η": {"r²SCAN": 0.46, "LAK": 0.5, "HSE06": 0.45}}, {"nucleus": "⁶⁷Zn of atom 63", "is": "the nearest metal to an H on metal", "neighbours": "O at 1.99, 1.99 and 2.02 Å; H at 1.66 Å; nearest metal Zn at 2.66 Å", "from_the_defect_Å": 1.66, "in_the_perfect_film": "O at 1.95, 1.96, 2.03 and 2.03 Å; nearest metal Ga at 3.11 Å", "moved_from_there_Å": 0.18, "in_the_perfect_film_in_r²SCAN": {"C_Q_MHz": 8.3, "η": 0.9}, "C_Q_MHz": {"r²SCAN": 19.8, "LAK": 20.4, "HSE06": 20.3}, "η": {"r²SCAN": 0.81, "LAK": 0.83, "HSE06": 0.86}}, {"nucleus": "⁷¹Ga of atom 27", "is": "a metal with a share of the trapped electrons", "neighbours": "O at 1.91, 1.94 and 1.94 Å; nearest metal Ga at 2.44 Å", "from_the_defect_Å": 1.54, "in_the_perfect_film": "O at 1.80, 1.84, 1.85 and 1.86 Å; nearest metal In at 2.95 Å", "moved_from_there_Å": 0.4, "s_electrons_gained_in_r²SCAN": 0.12, "in_the_perfect_film_in_r²SCAN": {"C_Q_MHz": -13.1, "η": 0.82}, "C_Q_MHz": {"r²SCAN": -28.4, "LAK": -29.9, "HSE06": -30.0}, "η": {"r²SCAN": 0.25, "LAK": 0.23, "HSE06": 0.23}}, {"nucleus": "⁷¹Ga of atom 21", "is": "a metal with a share of the trapped electrons", "neighbours": "O at 1.84, 1.89 and 1.93 Å; nearest metal Ga at 2.44 Å", "from_the_defect_Å": 1.74, "in_the_perfect_film": "O at 1.81, 1.85, 1.88 and 1.89 Å; nearest metal Ga at 3.05 Å", "moved_from_there_Å": 0.24, "s_electrons_gained_in_r²SCAN": 0.07, "in_the_perfect_film_in_r²SCAN": {"C_Q_MHz": -11.7, "η": 0.79}, "C_Q_MHz": {"r²SCAN": 15.1, "LAK": 15.7, "HSE06": 15.7}, "η": {"r²SCAN": 0.85, "LAK": 0.95, "HSE06": 0.86}}], "other_atoms_within_4_Å": {"columns": "the atom (and its neighbours), its distance from the defect in Å, C_Q in MHz in the perfect film in r²SCAN, the same here in r²SCAN, LAK and HSE06, and η here in r²SCAN", "rows": ["Zn 39 (3 O and 1 H, was 3 O) 1.78 53.7 36.2 36.8 36.4 0.12", "Zn 45 (4 O) 2.52 -14.1 15.2 15.5 15.5 0.95", "O 87 (GaZn3) 2.60 3.61 3.01 2.80 3.15 0.39", "O 119 (GaZn2) 2.69 3.63 3.68 3.38 3.84 0.80", "O 109 (Ga2Zn) 2.70 5.14 5.16 4.76 5.36 0.27", "O 147 (InZn2) 2.78 4.00 3.86 3.56 4.10 0.49", "O 76 (Ga2Zn) 2.79 5.32 5.04 4.64 5.26 0.43", "O 134 (Ga2Zn) 2.85 5.60 5.62 5.21 5.83 0.56", "O 136 (Ga2Zn) 2.91 5.29 5.16 4.86 5.34 0.51", "O 110 (InGa2) 3.09 5.12 5.17 4.80 5.41 0.59", "O 137 (Ga2Zn) 3.14 4.85 5.01 4.70 5.19 0.62", "O 122 (InGaZn2) 3.19 3.25 2.62 2.46 2.78 0.67", "Ga 33 (4 O) 3.38 8.0 7.2 7.2 7.5 0.63", "O 158 (GaZn3) 3.41 -2.88 -2.11 -1.94 -2.19 0.61", "Ga 29 (4 O) 3.46 11.0 11.3 11.2 11.6 0.53", "O 97 (InGaZn) 3.48 4.41 4.53 4.11 4.78 0.49", "Zn 68 (4 O) 3.72 -13.0 -13.9 -14.1 -14.5 0.28", "Ga 26 (4 O) 3.80 -9.4 -8.7 -8.6 -8.9 0.75", "Zn 52 (4 O) 3.80 -40.2 -36.3 -36.5 -38.1 0.68", "Ga 34 (4 O) 3.81 -7.8 -8.6 -8.4 -8.8 0.87", "O 95 (Ga2Zn) 3.96 5.81 5.77 5.39 5.99 0.29"]}, "run_times": ["r²SCAN ground state, with core levels and field gradients, in VASP, 2 runs (162 atoms): 554 to 559 s each on 16 vCPUs (AMD EPYC, Intel Xeon).", "LAK ground state, with core levels and field gradients, in VASP (162 atoms): 696 s on 16 vCPUs (Intel Xeon).", "HSE06 ground state, with core levels and field gradients, in VASP (162 atoms): 2,383 s on 16 vCPUs (Intel Xeon)."]}